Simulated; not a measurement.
{"formula": "Na3CaEu2BiSb2", "space_group": "Amm2", "property": "Mössbauer parameters", "of": {"nucleus": "121Sb"}, "method": {"name": "r²SCAN+rVV10", "program": "dft", "known_error": "In our tests its isomer shifts missed 16 measured ones by 0.5 mm/s on average, and its quadrupole couplings missed 83 measured ones of various elements, three of them Sb's, by 10% in the median."}, "notes": ["The parameters are for atoms at rest. Velocities are for the γ ray of 37.13 keV. The coupling is eQVzz, for the ground level's tabulated quadrupole moment Q of −543 mb (Stone, IAEA, INDC(NDS)-0833, 2021).", "The hyperfine field rests on the calculated magnetic order, leaves out its orbital and dipolar parts, and isn't given as a value. At Sb in Pd₂MnSb it was 15% too large (Phys. Rev. C 13, OSTI 7362589).", "The isomer shift is against InSb, from the density at the nucleus by a straight line that is fitted to the measured shifts of 16 sites. In our tests that line put InSb itself at +0.47 mm/s, and not at zero. How well it ranks similar crystals hasn't been tested.", "Spin–orbit coupling is left out, which can move the gradients at and beside Eu, Bi and Sb. In our tests it moved some heavy elements' by next to nothing, and Bi's in Bi₂Se₃ by over half.", "The gradients are those of the magnetic state, whose order, uneven filling of the orbitals or slight distortion can give a site a gradient or an asymmetry that the structure's symmetry forbids.", "The remaining notes are on the crystal's structure and ground state.", "r²SCAN can make the volume of a compound of divalent Eu 5% too small.", "r²SCAN puts europium's filled 4f states too high, so the real gap may be much wider than r²SCAN's.", "The ground state's two gaps alone don't show whether spin–orbit coupling has inverted the bands.", "With spin–orbit coupling a gap in r²SCAN+rVV10 is usually too narrow, unless the bands are inverted, so it needn't be nearer the real one than the gap without.", "r²SCAN+rVV10 can choose the wrong magnetic order, or give one to a crystal that really has none."], "caution": "The crystal's structure or ground state is in some doubt; see the notes after the results.", "values": {"sites": {"Sb": {"isomer_shift_mm_per_s": 1.49, "quadrupole_coupling_mm_per_s": 0.92, "Vzz_1e21_V_per_m2": -2.1, "asymmetry": 0.14, "Vzz_axis": "at 26° to its shortest bond (to Na)", "contact_hyperfine_field_T": null}}}, "structure": {"cell": {"a": 4.78, "b": 13.905, "c": 8.116}, "sites": [["Na", "2a", 0, 0, 0], ["Na", "4d", 0, 0.1223, 0.3672], ["Ca", "2b", 0.5, 0, 0.6634], ["Eu", "4e", 0.5, 0.2114, 0.032], ["Bi", "2b", 0.5, 0, 0.2476], ["Sb", "4d", 0, 0.1643, 0.7429]], "relaxed_in": "r²SCAN+rVV10", "starting_structure": "a calculated one from the Open Quantum Materials Database"}, "ground_state": {"method": "r²SCAN+rVV10", "program": "dft", "energy_above_hull_meV_per_atom": 2, "magnetic_order": "antiferromagnetic", "kind_of_order_is_decided_in_this_method": false}, "notes_on_the_results": {"notes": ["At Sb the calculation gives a contact hyperfine field of size 11.5 T.", "By Löwdin's projections, Sb's valence shell holds 1.55 s and 4.26 p electrons, of which the p orbital along the axis of Vzz holds 1.43 electrons, and the two across it 1.42 each on average. These counts move charge from anions to cations, so they compare only between sites with like neighbours, and to about 0.03 electron. In our tests an imbalance of under 0.2 electron followed the gradient poorly. In a few test crystals an s electron was worth about −19 mm/s of shift, and a p electron +1.", "The remaining notes are on the crystal's structure and ground state.", "The magnetic order is undecided, since the lowest states are too close to rank with confidence.", "The gap depends on the order: in r²SCAN+rVV10 and on the same k-points, another state, with a net moment of 14.0 μB per formula unit, has no gap."]}, "run_times": {"this_property": ["r²SCAN+rVV10 single point with electric field gradients (18 atoms, 162 k-points, spin-polarised): 80 s on 16 vCPUs (Intel Xeon).", "r²SCAN+rVV10 single point (18 atoms, 162 k-points, spin-polarised): 3.4 min on 16 vCPUs (Intel Xeon).", "Together these used 75 vCPU-minutes."]}}